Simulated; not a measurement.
{"formula": "Co3Pt", "space_group": "I4/mmm", "property": "Bader charges", "method": {"name": "r²SCAN, with Bader's analysis of the density", "program": "our DFT code", "known_error": "In our tests on over 100 crystals, our DFT code's and VASP's mean charges of an element differed by 0.01 e in the median, and by about 0.3 e at most, in perchlorates, where our DFT code's match a calculation with all the electrons."}, "notes": ["A Bader charge is not an oxidation state: in a salt it's usually smaller, and in an alloy it also counts how the atoms share the space.", "Our own script averages the atoms' charges, and gives any maximum of the density on a bond between two like atoms of a non-metal or metalloid to those atoms.", "Electrons between the atoms, as in an electride, count as an atom's unless the density has a maximum there.", "The values leave out spin–orbit coupling.", "The remaining notes are on the crystal's structure and ground state.", "r²SCAN puts the magnetic metals Cr, Fe and Co too low in energy beside many of their compounds, so one that has been made can seem unstable, most of all where that element is among its competing phases.", "r²SCAN can give a metal moments that are too large, or that the real one lacks, and can choose the wrong order."], "caution": "The crystal's structure or ground state is in some doubt; see the notes after the results.", "structure": {"cell": {"a": 3.665, "c": 14.466}, "sites": [["Co", "4c", 0, 0.5, 0], ["Co", "4d", 0, 0.5, 0.25], ["Co", "4e", 0, 0, 0.1245], ["Pt", "4e", 0, 0, 0.3746]], "relaxed_in": "r²SCAN", "starting_structure": "a calculated one from the Alexandria database"}, "values": {"mean_charges_e": {"Co": 0.32, "Pt": -0.95}, "mean_basin_volumes_Å3": {"Co": 10.4, "Pt": 17.3}}, "ground_state": {"method": "r²SCAN", "program": "our DFT code", "energy_above_hull_meV_per_atom": 45, "magnetic_order": "ferromagnetic"}, "notes_on_the_results": {"notes": ["The remaining notes are on the crystal's structure and ground state.", "The crystal lies 45 meV per atom above another structure of this formula, one from the Materials Project in space group P6_3/mmc."]}, "run_times": {"this_property": ["Our DFT code, r²SCAN single point with Bader charges (8 atoms, 1,125 k-points, spin-polarised): 2.9 min on 4 vCPUs (AMD EPYC)."]}}